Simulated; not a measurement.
{"formula": "PbBeCrF6", "space_group": "P1", "property": "magnetic ground state among collinear orders", "method": {"name": "r²SCAN+U (U = 1 eV on Cr)", "program": "dft", "known_error": "On oxides and halides with a U in our tests, it told rightly whether a magnet has a net moment or is an antiferromagnet in 158 of 184, missed measured ordered moments by 0.3 μB on average, and gave an order to 10 of 11 that really have none. Its competing phases and elements may have used any of our builds. Put on one zero, their energies agreed within 0.13 meV per atom in nine of ten, but about one magnetic run in fifty ended in another state."}, "notes": ["The moments are spins alone, and a site's is that within a sphere whose radius is about 0.4 of its atom's shortest bond.", "The values with spin–orbit coupling rest on a further run, with no atom moved and the spins started along c. All the others leave it out.", "In our tests on five chlorides and bromides, the gap in r²SCAN with a U was up to 1.5 eV too narrow. We have tested no fluoride, whose gap may be several eV too narrow.", "With spin–orbit coupling a gap in r²SCAN+U is usually too narrow, so it needn't be nearer the real one than the gap without."], "caution": "Some of these results are doubtful; see the notes after them.", "values": {"magnetic_order": "antiferromagnetic", "kind_of_order_is_decided_in_this_method": false, "net_moment_μB_per_formula_unit": 0.0, "site_moments_μB": {"Cr": [3.06, -3.06]}, "with_spin_orbit": {"sizes_of_spin_moments_μB": {"Cr": 3.06}}, "without_it_on_the_same_k_points": {"sizes_of_spin_moments_μB": {"Cr": 3.06}}, "list_of_orders": [{"order": "the ground state's order (spins opposed in none of the Cr–Cr pairs at 4.98 Å, none at 5.12 Å and all at 5.45 Å)", "energy_meV_per_magnetic_atom": -0.4}, {"order": "spins opposed in none of the Cr–Cr pairs at 4.98 Å, all at 5.12 Å and all at 5.45 Å", "energy_meV_per_magnetic_atom": -0.4}, {"order": "spins opposed in all of the Cr–Cr pairs at 4.98 Å, all at 5.12 Å and none at 5.45 Å", "energy_meV_per_magnetic_atom": -0.4}, {"order": "spins opposed in all of the Cr–Cr pairs at 4.98 Å, none at 5.12 Å and none at 5.45 Å", "energy_meV_per_magnetic_atom": -0.3}, {"order": "parallel spins", "energy_meV_per_magnetic_atom": 0}]}, "structure": {"cell": {"a": 4.984, "b": 5.454, "c": 5.115, "alpha": 83.37, "beta": 84.33, "gamma": 64.73}, "sites": [["Pb", "1a", 0, 0, 0], ["Be", "1a", 0.7101, 0.6871, 0.6183], ["Cr", "1a", 0.3182, 0.3461, 0.467], ["F", "1a", 0.1394, 0.1173, 0.3656], ["F", "1a", 0.4765, 0.5761, 0.61], ["F", "1a", 0.5622, 0.3208, 0.1414], ["F", "1a", 0.5832, 0.9457, 0.7687], ["F", "1a", 0.843, 0.74, 0.3427], ["F", "1a", 0.9904, 0.4589, 0.7642]], "relaxed_in": "r²SCAN+U (U = 1 eV on Cr)", "starting_structure": "a calculated one from the Alexandria database"}, "ground_state": {"method": "r²SCAN+U", "program": "dft", "energy_above_hull_meV_per_atom": 64}, "notes_on_the_results": {"notes": ["By their coarse meshes of k-points, the list's energies can be several meV off.", "The lowest orders that were compared lie within 1 meV per magnetic atom of each other, so in this method the crystal would order only below about 10 K, if at all, unless other pairs of spins couple more strongly.", "The magnetic order is undecided, since the lowest states are too close to rank with confidence. One of them has a net moment of 4.0 μB per formula unit, and the values are for another. Spins are parallel out to 5.12 Å, and opposed in all of the Cr–Cr pairs at 5.45 Å and in all at 5.60 Å. The spins form alternating (010) layers, 4.9 Å apart.", "This is the lowest state found from 12 collinear starts. The list's distances and energies, per Cr, are from rougher runs with fewer k-points, on the structure relaxed from parallel spins. With the full k-points, and relaxed only where that promised a gain, this state lies 0.4 meV per Cr below parallel spins. Relaxing this order promised next to no gain, so its structure is the one to which the parallel start relaxed. The gap depends on the order: in r²SCAN+U and on the same k-points, another state, with a net moment of 4.0 μB per formula unit, has a gap that is 0.13 eV narrower. The list leaves out further states, from +0.1 up.", "The electrons with a U may settle in several states, and this is the lowest that a search found in this cell."]}}